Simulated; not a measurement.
{"formula": "BaPtF6", "space_group": "R-3m", "property": "Seebeck coefficient against doping and temperature", "of": {"carriers": "holes"}, "method": {"name": "Boltzmann equation at a constant relaxation time, on HSE06's bands with spin–orbit coupling, as our own script fitted them to its levels and r²SCAN's", "program": "The DFT code and BoltzTraP2 26.3.1", "known_error": "In our only tests with gaps over 1 eV in r²SCAN, on three oxides and TiCoSb, whose gaps reach 2.2 eV, it fell short of all 14 measured coefficients, typically by a third."}, "notes": ["BoltzTraP2 interpolated the bands from 125 k-points that symmetry leaves distinct, and misses further points near the edges by about 1 meV.", "Each mass is that of one parabolic band with as many holes and the same conductivity or Seebeck coefficient.", "The values without an axis are for grains of all orientations side by side.", "While one sign of carrier conducts, the coefficient depends on how the relaxation time changes with energy, and not on its length. The second set of values has scattering in proportion to the density of states, which in doped crystals missed measurements by more, nearly always falling short, and sometimes had the wrong sign.", "Doping only moves the Fermi level in the static crystal's bands, which is crude at 10²¹ per cm³. Phonon drag and polarons are left out, and whether the crystal can be so doped or so heated isn't calculated.", "The remaining notes are on the crystal's structure and ground state.", "In our tests on compounds of Rh, Ir, Pd, Pt or Au with oxygen or a halogen, the gap in r²SCAN was typically 30 to 50% narrower than HSE06's, which may itself be too wide.", "With spin–orbit coupling a gap in r²SCAN is usually too narrow, so it needn't be nearer the real one than the gap without."], "caution": "Some of these results are doubtful; see the notes after them.", "structure": {"cell": {"a": 7.488, "c": 7.263}, "sites": [["Ba", "3a", 0, 0, 0], ["Pt", "3b", 0, 0, 0.5], ["F", "18h", 0.117, 0.883, 0.6671]], "relaxed_in": "r²SCAN", "starting_structure": "a calculated one from the Open Quantum Materials Database"}, "values": {"net_doping_per_cm3": [1e+18, 1e+19, 1e+20, 1e+21], "seebeck_coefficient_microvolt_per_K": {"300 K": [822, 623, 424, 224], "600 K": [834, 636, 437, 234], "900 K": [837, 639, 441, 238]}, "seebeck_coefficient_with_scattering_by_density_of_states_microvolt_per_K": {"300 K": [779, 580, 382, 188], "600 K": [826, 628, 429, 229], "900 K": [838, 640, 441, 239]}, "seebeck_coefficient_by_axis_microvolt_per_K": {"a": {"300 K": [822, 624, 425, 226], "600 K": [838, 639, 440, 238], "900 K": [841, 643, 444, 241]}, "c": {"300 K": [821, 623, 424, 223], "600 K": [833, 635, 436, 233], "900 K": [836, 638, 439, 236]}}, "conductivity_over_relaxation_time_1e18_per_ohm_m_s": {"300 K": [0.00071, 0.0071, 0.071, 0.66], "600 K": [0.00036, 0.0036, 0.036, 0.34], "900 K": [0.00024, 0.0024, 0.024, 0.23]}, "conductivity_over_relaxation_time_by_axis_1e18_per_ohm_m_s": {"a": {"300 K": [0.00029, 0.0029, 0.029, 0.27], "600 K": [0.00015, 0.0015, 0.015, 0.14], "900 K": [0.0001, 0.001, 0.01, 0.096]}, "c": {"300 K": [0.0016, 0.016, 0.16, 1.4], "600 K": [0.00078, 0.0078, 0.078, 0.73], "900 K": [0.00052, 0.0052, 0.052, 0.49]}}, "fermi_level_below_the_valence_band_top_eV": {"300 K": [-0.21, -0.15, -0.09, -0.02], "600 K": [-0.45, -0.34, -0.22, -0.09], "900 K": [-0.7, -0.53, -0.35, -0.16]}, "conductivity_mass_in_electron_masses": {"300 K": [39, 39, 40, 43], "600 K": [78, 78, 78, 83], "900 K": [120, 120, 120, 120]}, "seebeck_mass_in_electron_masses": {"300 K": [13, 13, 13, 12], "600 K": [7.0, 7.0, 7.0, 6.4], "900 K": [4.8, 4.8, 4.8, 4.4]}, "highest_power_factor_over_relaxation_time_1e10_W_per_m_K2_s": {"300 K": 3.3, "600 K": 1.9, "900 K": 1.3}, "doping_at_that_power_factor_per_cm3": {"300 K": 1e+21, "600 K": 1e+21, "900 K": 1e+21}, "seebeck_coefficient_at_that_power_factor_microvolt_per_K": {"300 K": 224, "600 K": 234, "900 K": 238}, "gap_of_these_bands_eV": 4.55}, "ground_state": {"method": "r²SCAN", "program": "dft", "energy_above_hull_meV_per_atom": 5, "magnetic_order": "none"}, "notes_on_the_results": {"notes": ["The holes are so heavy that they may hop rather than move in bands, which the calculation assumes.", "The bands are r²SCAN's, corrected by a fit to HSE06's own levels at 51 k-points. Near the edges the fit misses a point that is left out of it by about 1 meV, on average.", "The bands have a gap of 4.55 eV, against a gap of 2.87 eV in r²SCAN with spin–orbit coupling.", "Within 0.3 eV of their top, the valence bands have maxima at the zone-boundary point k = (0, 1, 0.5) (one valley). Here k is in the reciprocal axes of the conventional cell. Valleys with a barrier of under 15 meV between them count as one.", "The highest power factor is sought among the dopings of 10¹⁷ to 10²¹ per cm³ that give the coefficient the carriers' own sign, and leave the Fermi level within 0.5 eV of the gap. At 300, 600 and 900 K it is still rising at one of those limits.", "The remaining notes are on the crystal's structure and ground state.", "The crystal lies 5 meV per atom above another structure of this formula, one from OQMD in space group R-3."]}, "run_times": {"this_property": ["r²SCAN+SOC single point with band energies, 2 runs (8 atoms, 100 k-points): 6 s (bands at 40 k-points) and 16 s (bands at 125 k-points) on 16 vCPUs (AMD EPYC).", "r²SCAN+SOC single point with band energies (8 atoms, 100 k-points, bands at 12 k-points): 15 s on 4 vCPUs (AMD EPYC).", "Gaussian-process model of a hybrid's correction to the bands, 3 runs: 1 to 2 s each on 4 vCPUs (Intel Xeon), summing to 4 s.", "HSE06+SOC single point with band energies, 2 runs (8 atoms, 54 k-points, light settings): 79 s (bands at 22 k-points) and 86 s (bands at 17 k-points) on 16 vCPUs (AMD EPYC).", "BoltzTraP2, band interpolation and Boltzmann transport (8 atoms, 5 bands, 125 irreducible k-points): 4 s on 4 vCPUs (Intel Xeon).", "BoltzTraP2, band interpolation and search for valleys (8 atoms, 5 bands, 125 irreducible k-points): 2 s on 4 vCPUs (Intel Xeon).", "Together these used 52 vCPU-minutes."]}}